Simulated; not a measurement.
{"formula": "Sc2Ru3Zn", "space_group": "R-3m", "property": "relaxed structure and formation energy", "method": {"name": "r²SCAN", "program": "dft", "known_error": "On alloys and other crystals with few anions or none in our tests, it missed measured formation enthalpies by 0.05 eV per atom and volumes by 1.5% on average. Its competing phases and elements may have used any of our builds. Put on one zero, their energies agreed within 0.13 meV per atom in nine of ten, but about one magnetic run in fifty ended in another state."}, "notes": ["A learned potential took the relaxation's first steps, and DFT finished it. No distortion of lower symmetry was looked for, except any that an order of spins or orbitals brings, so the crystal may be unstable against one.", "The hull is built from a list of measured and predicted phases of these elements, in the same method. Most of those were relaxed by a learned potential and then loosely by DFT, which in a few left the potential's cell as it was.", "In our tests the cohesive energies of 22 transition metals missed by 0.4 eV per atom on average, and a compound carries its elements' errors in proportion.", "The states at the Fermi level are averaged over about 0.1 eV.", "The formation energy is relative to hcp Sc (ferromagnetic in r²SCAN, unlike the real metal; the moments lower that metal by about 40 meV per Sc atom), hcp Ru and hcp Zn.", "Our list of phases has no other structure of this formula, so none was compared.", "The calculation leaves out spin–orbit coupling, which is strong on Ru, and can change or remove the moments, and with them the order and any gap.", "r²SCAN can give a metal moments that are too large, or that the real one lacks, and can choose the wrong order."], "structure": {"cell": {"a": 5.201, "c": 12.475}, "sites": [["Sc", "6c", 0, 0, 0.3771], ["Ru", "9d", 0.5, 0, 0.5], ["Zn", "3a", 0, 0, 0]], "relaxed_in": "r²SCAN", "before_relaxation": {"source": "a calculated one from the Alexandria database", "space_group": "R-3m", "cell": {"a": 5.235, "c": 12.515}, "sites": [["Sc", "6c", 0, 0, 0.377], ["Ru", "9d", 0.5, 0, 0.5], ["Zn", "3a", 0, 0, 0]]}}, "values": {"formation_energy_eV_per_atom": -0.384, "energy_above_hull_meV_per_atom": 60, "cohesive_energy_eV_per_atom": 5.12, "band_gap_eV": 0.0, "states_at_fermi_level_per_eV_per_atom": 0.61, "unenhanced_sommerfeld_coefficient_mJ_per_K2_per_mol_of_atoms": 1.45, "density_g_per_cm3": 7.82, "volume_Å3_per_atom": 16.24, "magnetic_order": "ferromagnetic", "kind_of_order_is_decided_in_this_method": true, "net_moment_μB_per_formula_unit": 1.59, "dimensions_of_bonding": 3, "is_polar": false, "nearest_neighbours_Å": {"Ru–Zn": 2.56, "Sc–Ru": 3.02}, "neighbours": {"Sc": "9 Ru at 3.02 Å, 3 Zn at 3.05 Å and 4 Sc (1 at 3.07 and 3 at 3.20 Å)", "Ru": "2 Zn at 2.56 Å, 4 Ru at 2.60 Å and 6 Sc at 3.02 Å [icosahedron]", "Zn": "6 Ru at 2.56 Å and 6 Sc at 3.05 Å [icosahedron]"}, "lowest_mixture_of_other_formulas": [{"formula": "ScRu2", "space_group": "P6_3/mmc", "share_of_atoms": 0.538, "formation_energy_eV_per_atom": -0.404, "structure_is_from": "the Materials Project"}, {"formula": "ScRuZn2", "space_group": "I4/mmm", "share_of_atoms": 0.308, "formation_energy_eV_per_atom": -0.438, "structure_is_from": "Alexandria"}, {"formula": "Sc6Ru5Zn", "space_group": "Immm", "share_of_atoms": 0.154, "formation_energy_eV_per_atom": -0.591, "structure_is_from": "Alexandria"}], "energy_above_that_mixture_meV_per_atom": 60}, "run_times": {"relaxation_and_ground_state": ["The learned potential PET-MAD, first guess at the structure, which DFT may not use (6 atoms): 17 s on 4 vCPUs (AMD EPYC).", "r²SCAN single point, 6 runs: from 11 s (6 atoms, 98 k-points, spin-polarised) to 53 s (6 atoms, 1,024 k-points, spin-polarised) on 4 vCPUs (Intel Xeon), summing to 3.1 min.", "r²SCAN single point, 8 runs (spin-polarised): from 9 s (12 atoms, 512 k-points) to 30 s (12 atoms, 256 k-points, light settings) on 16 vCPUs, summing to 2.3 min.", "r²SCAN relaxation, 2 runs (spin-polarised): 16 s (6 atoms, 432 k-points, 5 steps) and 26 s (12 atoms, 512 k-points, 4 steps) on 16 vCPUs (Intel Xeon).", "r²SCAN single point with band energies (6 atoms, 1,024 k-points, bands at 247 k-points, spin-polarised): 20 s on 16 vCPUs (Intel Xeon).", "Together these used 68 vCPU-minutes."]}}